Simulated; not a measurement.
{"formula": "CaMoO4", "space_group": "C2/m", "property": "surface energy and band edges", "of": {"face": "(0 1 0)", "termination": "2 O (out of 6 O), with Ca at 0.33 Å, half a plane of Mo at 0.95 Å, 4 O (out of 6 O) at 1.99 Å and Ca2Mo2O4 at 3.47 Å beneath it as cut"}, "method": {"name": "r²SCAN on a slab, with HSE06 for the band edges that are marked so", "program": "dft", "known_error": "In our tests on ten faces, ionisation energies were on average 0.4 eV off in HSE06 and 0.8 in r²SCAN, and up to 1.1 and 1.7 too low (MgO), and seven faces' affinities 0.3 and 0.4 eV off on average, and up to 0.9 and 1.2; the surface energy is untested."}, "notes": ["The band edges are the crystal's own, and leave out the face's states in the gap.", "The cut isn't flat, but goes round some atoms.", "The cut breaks 10.0 Ca–O (2.37 to 2.45 Å) bonds per nm², for the two new faces together.", "The slab is bare and stoichiometric. A learned potential (PET-OMat) chose its cut and starting positions, from which r²SCAN relaxed it, with its middle held. A reconstruction may have been missed.", "The remaining notes are on the crystal's structure and ground state.", "In a wide-gap oxide of Ti, V, Nb, Ta, Mo or W, the gap in r²SCAN is typically 0 to 15% below the measured edge of absorption, by our tests."], "caution": "The crystal's structure or ground state is in some doubt; see the notes after the results.", "values": {"surface_energy_J_per_m2": 0.37, "ionisation_energy_eV": 7.13, "electron_affinity_eV": 2.72, "ionisation_energy_hse06_eV": 7.89, "electron_affinity_hse06_eV": 2.37, "gap_at_face_eV": 4.31, "filled_surface_states_above_valence_top_eV": 0.11, "tensile_surface_stress_averaged_over_directions_N_per_m": 0.4, "outer_atoms_move_out_from_slab_middle_A": {"O": 0.06}}, "structure": {"cell": {"a": 10.997, "b": 10.059, "c": 7.465, "beta": 103.58}, "sites": [["Ca", "4g", 0, 0.1879, 0], ["Ca", "4i", 0.2117, 0, 0.3663], ["Mo", "4h", 0, 0.25, 0.5], ["Mo", "4i", 0.2684, 0, 0.9029], ["O", "4i", 0.1453, 0, 0.0316], ["O", "4i", 0.202, 0, 0.6658], ["O", "8j", 0.0445, 0.1551, 0.3218], ["O", "8j", 0.1272, 0.3491, 0.6037], ["O", "8j", 0.1418, 0.3566, 0.0397]], "relaxed_in": "r²SCAN", "starting_structure": "a guess, made by putting other elements into another crystal's structure, and relaxing or resizing it with learned potentials", "slab": {"atoms": 96, "thickness_A": 20.1, "surface_cell": {"a": 7.47, "b": 11.0, "gamma": 76.4}}}, "ground_state": {"method": "r²SCAN", "program": "dft", "energy_above_hull_meV_per_atom": 70, "magnetic_order": "none"}, "notes_on_the_results": {"notes": ["The remaining notes are on the crystal's structure and ground state.", "The crystal lies 70 meV per atom above another structure of this formula, a measured one (COD 1570754) in space group I4_1/a."]}, "run_times": {"this_property": ["The learned potential PET-OMat, first guess at the structure, which DFT may not use (24 atoms): 10 s on 4 vCPUs (AMD EPYC).", "The learned potential PET-OMat, screening and relaxations of candidate slabs, 4 runs: from 2.4 min (at most 128 atoms, 1 face) to 12 min (at most 128 atoms, 12 faces) on 16 vCPUs (AMD EPYC), summing to 28 min.", "r²SCAN relaxation in a fixed cell, 6 runs (cell with vacuum): from 31 s (72 atoms, 6 k-points, 6 steps) to 58 s (72 atoms, 9 k-points, 5 steps) on 16 vCPUs (AMD EPYC), summing to 4.2 min.", "r²SCAN single point, 9 runs (cell with vacuum): from 13 s (48 atoms, 4 k-points) to 40 s (72 atoms, 9 k-points) on 16 vCPUs (AMD EPYC), summing to 3.7 min.", "r²SCAN single point, 4 runs: from 14 s (24 atoms, 36 k-points) to 33 s (48 atoms, 4 k-points, cell with vacuum) on 4 vCPUs (AMD EPYC), summing to 84 s.", "r²SCAN single point with band energies, 3 runs (cell with vacuum): from 60 s (72 atoms, 9 k-points, bands at 20 k-points) to 88 s (96 atoms, 6 k-points, bands at 17 k-points) on 16 vCPUs (AMD EPYC), summing to 3.7 min.", "r²SCAN single point with band energies (24 atoms, 18 k-points, bands at 1 k-point): 13 s on 4 vCPUs (AMD EPYC).", "HSE06 single point with band energies (24 atoms, 18 k-points, bands at 2 k-points): 34 s on 16 vCPUs (AMD EPYC).", "HSE06 single point, 3 runs (4 k-points, cell with vacuum): from 48 s (48 atoms) to 3.1 min (72 atoms) on 16 vCPUs (AMD EPYC), summing to 4.8 min.", "Together these used 12 vCPU-hours.", "These runs were for 3 cuts of its faces together."]}}